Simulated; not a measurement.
{"formula": "BaPtSn3", "space_group": "I4mm", "property": "phonon spectrum", "method": {"name": "harmonic phonons by finite displacements in r²SCAN", "program": "The DFT code for the forces and phonopy 4.13 for the interpolation, with our own scripts for the force constants and sums", "known_error": "In our tests on crystals that r²SCAN makes metals without moments, the entropy at 298 K was typically 2% from the measured one and at worst 13% too low (13 crystals), the highest optical frequency at Γ, without any longitudinal shift, typically 4% and at worst 14% (14), and the zone's boundary wasn't tested."}, "notes": ["The force constants are from frozen waves at 10 distinct wavevectors, on a superlattice that is at least 13 Å across.", "The electrons are smeared by 0.15 eV, which weakens any anomaly that comes from the Fermi surface.", "The sums over the modes are given whether or not the crystal survives to each temperature, and leave out anharmonicity, thermal expansion and the electrons' part.", "The k-points can move a metal's low modes far: in our tests a denser mesh raised one by half in one metal, and made a large imaginary one real in another.", "An instability that the Fermi surface causes between the calculated wavevectors could be missed, as could a weak one to a uniform strain.", "The Debye temperature is that of a Debye spectrum with the same mean frequency, and can lie far from the usual one, which rests on the sound waves.", "The dispersion's lines are in the reciprocal axes of the conventional cell, and run from Γ up to the wave that doubles the primitive cell. A point with * is interpolated, which is least sure for the lowest branches, and can make a real mode imaginary.", "Wavevectors q are in the reciprocal axes of the conventional cell.", "The values leave out spin–orbit coupling."], "structure": {"cell": {"a": 4.937, "c": 11.144}, "sites": [["Ba", "2a", 0, 0, 0], ["Pt", "2a", 0, 0, 0.3474], ["Sn", "2a", 0, 0, 0.5851], ["Sn", "4b", 0, 0.5, 0.2486]], "relaxed_in": "r²SCAN", "starting_structure": "a calculated one from the Materials Project"}, "values": {"has_imaginary_modes": false, "highest_frequency_cm-1": 178, "optical_frequencies_at_gamma_cm-1": [64, 64, 84, 92, 92, 108, 121, 121, 144, 165, 165, 168], "frequencies_at_zone_boundary_cm-1": {"q = (0, 0, 1)": [41, 41, 62, 62, 77, 77, 84, 89, 104, 114, 125, 125, 164, 164, 166], "q = (1/2, 0, 1/2)": [50, 51, 65, 67, 76, 81, 88, 99, 107, 118, 127, 134, 158, 165, 166], "q = (1/2, 1/2, 0)": [56, 61, 65, 66, 82, 82, 85, 111, 115, 118, 130, 136, 142, 163, 178]}, "dispersion_cm-1": {"(ζ, 0, 0)": {"ζ = 0": [0, 0, 0, 64, 64, 84, 92, 92, 108, 121, 121, 144, 165, 165, 168], "ζ = 1/4*": [31, 33, 57, 64, 71, 75, 91, 92, 107, 118, 127, 141, 163, 165, 166], "ζ = 1/2": [50, 54, 66, 68, 72, 80, 88, 99, 108, 117, 128, 133, 159, 164, 166], "ζ = 3/4*": [47, 52, 65, 67, 76, 76, 86, 95, 107, 120, 122, 127, 159, 164, 167], "ζ = 1": [41, 41, 62, 62, 77, 77, 84, 89, 104, 114, 125, 125, 164, 164, 166]}, "(ζ, ζ, 0)": {"ζ = 0": [0, 0, 0, 64, 64, 84, 92, 92, 108, 121, 121, 144, 165, 165, 168], "ζ = 1/8*": [23, 23, 41, 64, 70, 79, 90, 94, 105, 120, 126, 142, 162, 166, 167], "ζ = 1/4": [41, 45, 65, 66, 75, 83, 89, 92, 101, 121, 134, 138, 154, 165, 171], "ζ = 3/8*": [56, 59, 63, 65, 73, 88, 88, 103, 107, 121, 136, 138, 142, 163, 176], "ζ = 1/2": [56, 61, 65, 66, 82, 82, 85, 111, 115, 118, 130, 136, 142, 163, 178]}, "(0, 0, ζ)": {"ζ = 0": [0, 0, 0, 64, 64, 84, 92, 92, 108, 121, 121, 144, 165, 165, 168], "ζ = 1/4*": [15, 15, 27, 64, 64, 85, 90, 90, 108, 122, 122, 141, 165, 165, 168], "ζ = 1/2": [27, 27, 52, 64, 64, 84, 84, 87, 107, 123, 123, 132, 165, 165, 168], "ζ = 3/4*": [37, 37, 63, 63, 73, 79, 79, 89, 105, 121, 124, 124, 164, 164, 167], "ζ = 1": [41, 41, 62, 62, 77, 77, 84, 89, 104, 114, 125, 125, 164, 164, 166]}}, "density_of_states": {"bin_width_cm-1": 10, "percent_of_modes": [0, 0, 1, 2, 4, 7, 11, 11, 11, 4, 8, 6, 6, 8, 2, 3, 12, 3]}, "mean_frequency_cm-1": 103, "mean_frequency_by_element_cm-1": {"Ba": 81, "Pt": 95, "Sn": 113}, "debye_temperature_of_the_mean_frequency_K": 198, "widest_gap_cm-1": 0, "zero_point_energy_meV_per_atom": 19.2, "vibrational_free_energy_meV_per_atom": {"50 K": 18, "100 K": 11, "200 K": -18, "298 K": -59, "600 K": -229, "1000 K": -515}, "vibrational_entropy_J_per_K_mol_atoms": {"50 K": 7.7, "100 K": 19.6, "200 K": 35.2, "298 K": 44.8, "600 K": 62.0, "1000 K": 74.7}, "isochoric_heat_capacity_J_per_K_mol_atoms": {"50 K": 13.1, "100 K": 20.5, "200 K": 23.7, "298 K": 24.4, "600 K": 24.8, "1000 K": 24.9}, "isochoric_specific_heat_at_298_K_J_per_g_K": 0.177, "mean_on_site_force_constant_N_per_m": {"Ba": 57, "Pt": 125, "Sn": 100}, "rms_displacement_along_one_axis_at_298_K_Å": {"Ba": 0.104, "Pt": 0.09, "Sn": 0.095}, "rms_displacement_along_one_axis_at_0_K_Å": {"Ba": 0.041, "Pt": 0.034, "Sn": 0.039}, "rms_displacement_by_axis_at_298_K_Å": {"Ba": {"c": 0.103, "perpendicular to c": 0.105}, "Pt": {"c": 0.087, "perpendicular to c": 0.092}, "Sn": {"c": 0.093, "perpendicular to c": 0.096}}}, "ground_state": {"method": "r²SCAN", "program": "dft", "energy_above_hull_meV_per_atom": 0, "magnetic_order": "none"}, "notes_on_the_results": {"notes": ["The zone's boundary is listed only where a wave doubles the cell. The softest mode there has 48% of its kinetic energy on Sn and 45% on Pt, and moves the atoms mostly perpendicular to c. Pt moves furthest.", "The spectrum has no gap wider than 6 cm⁻¹."]}, "run_times": {"this_property": ["r²SCAN single point (5 atoms, 1,024 k-points): 25 s on 4 vCPUs (AMD EPYC).", "r²SCAN single point, 58 runs: from 21 s (5 atoms, 1,024 k-points) to 2.7 min (20 atoms, 256 k-points) on 16 vCPUs (AMD EPYC), summing to 69 min.", "phonopy, phonon spectrum and thermal properties from given force constants (5 atoms): 2 s on 4 vCPUs (AMD EPYC).", "phonopy, phonon density of states from given force constants (5 atoms): 2 s on 4 vCPUs (AMD EPYC).", "phonopy, phonon dispersion from given force constants (5 atoms): 2 s on 4 vCPUs (AMD EPYC).", "Together these used 18 vCPU-hours."]}}